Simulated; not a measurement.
{"formula": "Mg2Al2S5", "space_group": "P-3m1", "property": "point defect", "of": {"defect": "Mg vacancy"}, "method": {"name": "r²SCAN+rVV10 supercell at one k-point, searched from several starting structures in PBEsol, corrected for its size, and set against HSE06's band edges", "program": "VASP 6.6.1, with our DFT code for the band edges and the permittivity, and pydefect 0.10.1 for the correction", "known_error": "This sort of defect wasn't checked systematically, but donors' levels deeper than 0.1 eV were 0.4 eV from measured ones on average, and anion vacancies' 0.6 eV, and localised holes were up to 0.8 eV too deep; formation energies were 0.5 eV off for Schottky and Frenkel pairs, nearly all in halides, and a like calculation of neutral oxygen vacancies was 0.8 eV off."}, "notes": ["Charges from +4 to −2 were calculated, in a supercell of 63 atoms whose images lie 9.7 Å apart. There, at one mean-value k-point, away from Γ, VASP relaxed 30 defect structures with PBEsol, and then, with r²SCAN+rVV10, the best at each charge that the defect held. A relaxation stops, often at its first step in the second functional, once it is predicted to gain under 4 meV more in the first or 8 meV in the second, and that gain is counted. One that runs out of steps may have up to 50 meV left. The size correction (after Kumagai and Oba) uses a static permittivity of 6.6 to 9.6 by axis.", "The remaining notes are on the crystal's structure and ground state.", "The gap in r²SCAN+rVV10 is typically 20 to 30% too narrow, by our tests."], "caution": "Some of these results are doubtful; see the notes after them.", "values": {"host_band_gap_eV": 2.94, "stable_charges": [3, 2, 0, -1, -2], "further_charges_may_be_stable": true, "transition_levels": [{"charges": "+3/+2", "above_valence_band_eV": 0.06, "below_conduction_band_eV": 2.88}, {"charges": "+2/0", "above_valence_band_eV": 0.57, "below_conduction_band_eV": 2.37}, {"charges": "0/-1", "above_valence_band_eV": null, "below_conduction_band_eV": null}, {"charges": "-1/-2", "above_valence_band_eV": 1.31, "below_conduction_band_eV": 1.62, "kind": "hole localised at the defect"}], "formation_energy_with_fermi_level_at_valence_band_top_eV": {"+4": 1.48, "+3": 1.3, "+2": 1.36, "0": 2.5, "-1": 3.1, "-2": 4.41}, "formation_energy_with_fermi_level_in_mid_gap_eV": 1.47, "growth_for_these_energies": {"favours_the_defect": "most", "chemical_potentials_from_elements_at_0_K_eV": {"Mg": -3.38}, "in_equilibrium_with": ["the phases into which the crystal would decompose, in its place", "solid MgS from the Materials Project", "solid MgS₂ (structure by analogy)"]}, "opposite_growth": {"chemical_potentials_from_elements_at_0_K_eV": {"Mg": -1.23}, "in_equilibrium_with": ["the phases into which the crystal would decompose, in its place", "elemental Al", "solid MgS from the Materials Project", "solid MgAl₂S₄ from the Materials Project"], "adds_to_formation_energy_eV": 2.15}, "unpaired_electrons": {"+3": 1, "+2": 0, "0": 0, "-1": 1, "-2": 0}, "capture_of_a_carrier": {"charge_before": -1, "captures": "electron", "zero_phonon_line_eV": 1.63, "relaxation_energy_eV": 0.59, "mean_phonon_energy_meV": 42, "huang_rhys_factor": 14.2, "classical_barrier_to_nonradiative_capture_eV": 0.45, "emission_peak_if_radiative_eV": 1.03, "emission_width_at_300_K_eV": 0.45}}, "structure": {"cell": {"a": 3.683, "c": 15.205}, "sites": [["Mg", "2d", "1/3", "2/3", 0.0992], ["Al", "2d", "1/3", "2/3", 0.6692], ["S", "1a", 0, 0, 0], ["S", "2d", "1/3", "2/3", 0.3934], ["S", "2d", "1/3", "2/3", 0.811]], "relaxed_in": "r²SCAN+rVV10", "starting_structure": "a calculated one, made by putting other elements into a structure from the Materials Project or the Crystallography Open Database and relaxing it with the learned potential PET-OMat"}, "ground_state": {"method": "r²SCAN+rVV10", "program": "our DFT code", "energy_above_hull_meV_per_atom": 29, "magnetic_order": "none"}, "notes_on_the_results": {"notes": ["Aligned by the mean electrostatic potential, HSE06's valence-band top lies 0.41 eV below r²SCAN+rVV10's, and its conduction-band bottom 0.09 eV above r²SCAN+rVV10's, whose gap is 2.44 eV with the supercell's settings. Unless it is said below, a deep level stays put while those edges move, so its depth changes by that edge's shift.", "The level (+2/0) is where those two charges cross, but the charge +1 may be stable between them, since its electron might trap itself in so polar a crystal, and no distortion that would trap it was calculated. The charge of 0 may not be stable at all, since the state at a charge of +1 may lie lower. The level (0/−1) isn't settled, since if the localised hole comes out too deep, it comes out too near the valence band. The crossing (0/−2) doesn't depend on that, and lies 0.96 eV above the valence-band top. At the level (−1/−2) the hole is localised on a pair of S that were 3.57 Å apart. Its energy is taken from the orbital that it empties, in the distorted cell with that orbital filled, since r²SCAN would spread it out, and moves with the valence-band top from r²SCAN to HSE06.", "At a charge of −2, its 6 nearest S (at first 2.53 to 2.61 Å away) move by under 0.05 Å on average. At a charge of 0, its 6 nearest S (at first 2.53 to 2.61 Å away) move by up to 0.1 Å outwards and 0.4 Å inwards, and two S have formed a bond of 2.12 Å. At a charge of +2, one S atom nearby moves 2.4 Å, into the empty site, and then has 2 S at 2.14 Å. At a charge of +3, with one unpaired electron and 84% of the atoms' spin on two S, one S atom nearby moves 2.5 Å, into the empty site, and then has 4 S at 2.22 to 2.70 Å. At a charge of −1 the defect has the localised hole. It is shared by two S, which close from 3.57 to 3.24 Å and hold 40% and 36% of its orbital.", "These energies put the crystal 29 meV per atom above its competing phases of other formulas, which is within the functional's error, so it is taken as level with them, which narrows the chemical potentials' range or fixes them.", "At a charge of −1 the defect can capture an electron from the conduction-band bottom, which frees 1.63 eV. The atoms then move, by 1.9 amu^½ Å in mass-weighted distance, and give 0.59 eV to phonons, so the emission peaks at 1.03 eV. Of that relaxation, 0.21 eV is the correction for the cell's size, mostly for the ions' polarisation beyond it. The motion and its forces are only those within the cell. By the forces that set off that motion, the phonons' mean energy is 42 meV, and so the Huang–Rhys factor is 14. That makes the band 0.37 eV wide at half its height in the cold, and 0.45 eV at 300 K. The two states' parabolas cross 0.45 eV up, which is the classical barrier to capture without light. Any error in HSE06's gap passes into these energies. Stiff modes rule the phonons' mean energy, so the Huang–Rhys factor is a lower bound. In our tests in GaN, this method's emission peaks were 0.15 to 0.9 eV too low.", "At a charge of 0 or above, the vacancy's holes can bond the anions around it in many ways. So further starting structures brought those anions together, or moved one towards the empty site. The most promising new structures, if any, were also relaxed in r²SCAN+rVV10, and count where it finds them clearly lower. A still lower one isn't ruled out. That near the valence-band top, and at so high a charge, (+3/+2) may not lie in the gap at all, given the error of the correction for the cell's size.", "These further numbers aren't settled. A state at a charge of +1 isn't counted, since this method can't put a further, loosely held hole on the same footing as the trapped first one. If it is counted, then by r²SCAN+rVV10's own states, at +4, +3, +2, +1, 0, −1 and −2, without the trapped one, the metastable (+2/+1) lies 1.18 eV above the valence-band top. A carrier in a wide orbital is counted from its band edge there, and moves with it from r²SCAN to HSE06. The energy of so spread a hole depends on the cell. At its one k-point, the perfect crystal's highest filled level lies 0.06 eV below the valence-band top.", "With the Fermi level at the valence-band top, Al on Mg's site and a distant vacancy of Al together cost 1.1 eV less, so there this vacancy may turn into such a pair.", "These numbers aren't settled, and are only for information. Counted from the valence-band top, the runs put the level (0/−1) at 0.60 eV.", "With the Fermi level less than 0.73 eV below the conduction-band bottom its energy is below zero, so it would form until it had pushed the Fermi level back.", "At a charge of +4, where it isn't stable, the last carriers may be the band's own, which only so small a cell holds near the defect. The size correction reaches 1.5 eV, so the energy at a charge of +4 is less sure. The level (+3/+2) lies inside r²SCAN's own valence band, and would leave the gap if it moved with that edge to HSE06's. At a charge of +3 it has in effect become S on Mg's site beside a vacancy of S. No barrier to that change was calculated, so a plain vacancy may persist, with other levels. Only the nearest neighbours are listed, so longer bonds may be left out. HSE06 often makes so wide a gap too narrow, by a few tenths of an eV or, in the widest, by over 2 eV, so levels may lie further from one edge or both than is given, and one just inside the true gap may be missed. The edges' error also passes into the formation energies of charged states, and of those with a shallow or localised carrier."]}, "run_times": {"this_property": ["Our DFT code, r²SCAN single point, 2 runs (9 atoms): 6 s (300 k-points) and 8 s (72 k-points) on 4 vCPUs (AMD EPYC).", "Our DFT code, r²SCAN single point with band energies, 2 runs (9 atoms, 72 k-points): 7 s (bands at 26 k-points) and 11 s (bands at 74 k-points) on 4 vCPUs (AMD EPYC).", "Our DFT code, HSE06 single point with band energies (9 atoms, 72 k-points, bands at 1 k-point): 22 s on 16 vCPUs (AMD EPYC).", "Our DFT code, r²SCAN single point with band energies (9 atoms, 144 k-points, bands at 4 k-points): 6 s on 4 vCPUs (Intel Xeon 6975P-C).", "Our DFT code, r²SCAN DFPT Γ-point phonons, permittivity and Born charges with their ground state (9 atoms, 144 k-points, further k-points of its own for the field's response): 74 s on 4 vCPUs (Intel Xeon 6975P-C).", "pydefect, finite-size charge corrections, 37 runs: 2 to 4 s each on 4 vCPUs, summing to 96 s.", "Its runs, timed or not, include those on the perfect crystal, and any on an element, but not those behind its hull of competing phases."]}}